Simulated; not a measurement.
{"formula": "CuS6Br2", "space_group": "P-1", "property": "band gap", "method": {"name": "HSE06, without phonons or spin–orbit coupling", "program": "dft", "known_error": "In our tests on 44 magnetic insulators of 3d metals, HSE06 missed the measured gap, mostly an edge of absorption, by 0.7 eV on average, and was usually too wide."}, "notes": ["Whether the gap is direct is judged in the zone of the magnetic cell, which is twice as large as the crystal's primitive cell and folds its bands.", "The remaining notes are on the crystal's structure and ground state.", "r²SCAN binds monovalent Cu in halides too weakly against divalent Cu and the metal, by 0.3 to 0.5 eV for each Cu atom in our tests against measurement. So it makes the real CuCl, CuBr and CuI unstable, and halides with less Cu too stable.", "r²SCAN+rVV10 can choose the wrong magnetic order, or give one to a crystal that really has none."], "values": {"band_gap_eV": 1.53, "gap_type": "indirect, but nearly direct", "least_direct_gap_eV": 1.55, "sizes_of_the_largest_moments_within_atomic_spheres_μB": {"Cu": 0.53}}, "structure": {"cell": {"a": 4.007, "b": 7.354, "c": 7.632, "alpha": 65.2, "beta": 87.94, "gamma": 84.71}, "sites": [["Cu", "1a", 0, 0, 0], ["S", "2i", 0.0812, 0.5147, 0.7431], ["S", "2i", 0.14, 0.2434, 0.4873], ["S", "2i", 0.1319, 0.721, 0.2872], ["Br", "2i", 0.44, 0.8467, 0.8657]], "relaxed_in": "r²SCAN+rVV10", "starting_structure": "a calculated one from the Alexandria database"}, "ground_state": {"method": "r²SCAN+rVV10", "program": "dft", "energy_above_hull_meV_per_atom": 31, "band_gap_eV": 0.56, "magnetic_order": "antiferromagnetic"}, "run_times": {"this_property": ["HSE06 single point with band energies (18 atoms, 20 k-points, bands at 7 k-points, spin-polarised): 52 s on 16 vCPUs (Intel Xeon)."]}}